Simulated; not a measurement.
{"formula": "HfZrBi4", "space_group": "P2/m", "property": "optical response and colour of a metal", "method": {"name": "r²SCAN+rVV10", "program": "dft", "known_error": "In our tests on 21 metals, its reflectance near 633 nm missed the measured one by 4 percentage points in the median, but by 19 to 28 in copper, TiN and AuAl₂, and in an earlier test by 38 in VN."}, "notes": ["The spectrum is that of independent particles, without local fields or spin–orbit coupling. The free electrons' damping isn't calculated, but taken as 0.1 eV. The transitions between bands are smeared by 0.1 eV, and their lifetimes, which would smooth peaks and dips, are left out.", "A reflectance is a flat surface's at normal incidence, and the colour is that of its mirror reflection in daylight. They and ε are means over polarisations. The film is free-standing and has that mean ε, and the sunlight is AM1.5G. The sphere is far smaller than the wavelength, and a value for a range is a mean over photon energy. The dip is the lowest clear local minimum from 390 to 750 nm, and its place is only rough.", "Local fields would change ε most for light polarised perpendicular to its layers.", "The lowest plasmon is taken as the first energy at which ε₁ rises through zero with an ε₂ under 2, or under 5 if that zero is sharp. The strongest peak of energy loss can lie far higher. Over 8 eV ε₁ often grazes zero, so the plasmon can be many eV wide, and another zero could have counted. Its energy hasn't been tested against measurement."], "structure": {"cell": {"a": 5.847, "b": 3.352, "c": 8.969, "beta": 102.44}, "sites": [["Hf", "1a", 0, 0, 0], ["Zr", "1e", 0.5, 0.5, 0], ["Bi", "2m", 0.2367, 0, 0.7163], ["Bi", "2n", 0.2599, 0.5, 0.2825]], "relaxed_in": "r²SCAN+rVV10", "starting_structure": "a calculated one from the Alexandria database"}, "values": {"unscreened_plasma_energy_of_free_electrons_eV": 5.25, "least_unscreened_plasma_energy_over_polarisations_eV": 1.59, "polarisation_of_plasmon_and_onset": "in the direction in which the crystal conducts best", "lowest_plasmon_eV": 15.63, "interband_onset_eV": null, "reflectance_percent": {"450 nm": 54, "550 nm": 57, "633 nm": 59, "650 nm": 58}, "permittivity_at_633_nm": {"ε1": -4.1, "ε2": 33}, "dip_in_reflectance": {"wavelength_nm": 460, "reflectance_percent": 54}, "interband_ε2": {"0.5 eV": 13, "0.75 eV": 26, "1 eV": 20, "1.25 eV": 13, "1.5 eV": 20, "2 eV": 30, "3 eV": 18, "5 eV": 8.5}, "plasmonic_quality_−ε1/ε2_at_633_nm": 0.13, "colour_CIELAB": {"L*": 80, "a*": 1, "b*": 2, "C*": 3}, "sunlight_absorbed_by_an_opaque_piece_percent": 43, "daylight_through_a_10_nm_film_percent": 19, "width_of_hyperbolic_range_eV": 0.3, "absorption_of_a_small_sphere_in_water_um2_per_um3": {"400 to 700 nm": 9.7, "700 to 1350 nm": 4.2}, "mean_interband_ε2_from_800_to_2500_nm": 19}, "ground_state": {"method": "r²SCAN+rVV10", "program": "dft", "energy_above_hull_meV_per_atom": 147, "magnetic_order": "none"}, "notes_on_the_results": {"notes": ["The free electrons' plasma energy is 5.25 eV (6.4 along b, 6.3 along a and 1.6 perpendicular to the ab plane). The plasmon is given for light polarised in the direction in which the crystal conducts best. That polarisation's ε₁ first rises through zero at 1.28 eV, but with an ε₂ of 17 that is too damped to count as a plasmon. The lowest zero that is sharp, or has little loss, is the plasmon at 15.63 eV.", "Up to 8 eV, the mean ε₂ of the transitions between bands has local peaks of 26 at 0.8 eV and 36 at 1.8 eV. For light polarised in the direction in which the crystal conducts best, the ε₂ of the transitions between bands is already over 1 at 0.3 eV, the lowest energy that is looked at, so no onset is given. A clear window, in which it stays under 1 just above the plasmon, is looked for only where the plasmon lies under 5 eV.", "At 633 nm, by axis, ε is −11 + 44i along a, −9.8 + 45i along b and 8.7 + 10i perpendicular to the ab plane. Depending on the polarisation, the reflectance runs from 37 to 70%, a contrast of 33 points.", "Between 0.5 and 5 eV, a small sphere of it in water absorbs with its most prominent peak at 1.25 eV, where its cross-section for each volume is 6.4 μm² per μm³ and ε is −2.1 + 17i for the polarisation that absorbs most. By 5 eV that cross-section has risen further, to 57. The sphere's plasmon needs ε₁ near −3.5 and a small ε₂.", "From 0.40 eV to 0.70 eV the crystal is hyperbolic: ε₁ is negative for one polarisation and positive for another, and in both larger in size than ε₂. The loss matters least at 0.48 eV, where ε is −127 + 52i along a and 11 + 4.7i perpendicular to the ab plane. Its lower end is set by the positive ε₁, and just beyond it ε is 4.7 + 5.9i perpendicular to the ab plane. Its upper end is set by the negative ε₁, and just beyond it ε is −42 + 43i along a.", "The remaining notes are on the crystal's structure and ground state.", "Another structure of this formula, one from OQMD in space group I422, lies 144 meV per atom below the crystal."]}, "run_times": {"this_property": ["r²SCAN+rVV10 single point with independent-particle optics (6 atoms, 336 k-points, 168-point k-mesh for the optics, 109 bands, k·p interpolation between the k-points): 3.5 min on 4 vCPUs (Intel Xeon)."]}}